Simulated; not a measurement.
{"formula": "Ca4AsNTe", "space_group": "Cmcm", "property": "effective masses", "method": {"name": "r²SCAN+rVV10 without spin–orbit coupling or phonons, as the bare bands' conductivity masses, averaged over each edge's carriers at 300 K", "program": "The DFT code and BoltzTraP2 26.3.1", "known_error": "In our tests against HSE06 with spin–orbit coupling, r²SCAN's mean masses were 8% off for the electrons of 12 semiconductors and 13% off for the holes of nine, which were mostly too light."}, "notes": ["A carrier's mass is the harmonic mean over directions.", "The distance to the next band is the least at one k-point, among the states within 0.1 eV of the edge.", "Spin–orbit coupling on its heavy atoms can change the masses markedly.", "Coordinates of k are in the reciprocal axes of the conventional cell.", "The remaining notes are on the crystal's structure and ground state.", "Without spin–orbit coupling, a narrow gap in r²SCAN+rVV10 of a compound of Sb, Te, Hg or Tl can be too wide as well as too narrow."], "structure": {"cell": {"a": 6.635, "b": 15.467, "c": 6.642}, "sites": [["Ca", "4c", 0, 0.0831, 0.25], ["Ca", "4c", 0, 0.4031, 0.25], ["Ca", "8d", 0.25, 0.25, 0], ["As", "4c", 0, 0.8872, 0.25], ["N", "4c", 0, 0.2505, 0.25], ["Te", "4c", 0, 0.6042, 0.25]], "relaxed_in": "r²SCAN+rVV10", "starting_structure": "a calculated one from the Alexandria database"}, "values": {"electron_mass_mₑ": 0.35, "electron_masses_by_direction_mₑ": {"along a": 0.26, "along c": 0.27, "along b": 1.0}, "electron_density_of_states_mass_mₑ": 0.4, "effective_density_of_conduction_states_at_300_K_per_cm3": 6.5e+18, "conduction_bottom_at": "zone-boundary point k = (0, 1, 0)", "distance_to_the_next_conduction_band_eV": 0.74, "hole_mass_mₑ": 0.49, "hole_masses_by_direction_mₑ": {"along a": 0.41, "along c": 0.41, "along b": 0.83}, "hole_density_of_states_mass_mₑ": 0.75, "effective_density_of_valence_states_at_300_K_per_cm3": 1.6e+19, "valence_top_at": "Γ", "distance_to_the_next_valence_band_eV": 0.0}, "ground_state": {"method": "r²SCAN+rVV10", "program": "dft", "energy_above_hull_meV_per_atom": 8, "magnetic_order": "none"}, "notes_on_the_results": {"notes": ["Two bands meet at the valence top."]}, "run_times": {"this_property": ["r²SCAN+rVV10 single point with band energies, 6 runs (14 atoms, 36 k-points): from 9 s (bands at 37 k-points) to 23 s (bands at 320 k-points) on 16 vCPUs (AMD EPYC), summing to 1.7 min.", "BoltzTraP2, band interpolation and Boltzmann transport (14 atoms, 4 bands, 502 irreducible k-points): 11 s on 4 vCPUs (AMD EPYC).", "Together these used 28 vCPU-minutes."]}}